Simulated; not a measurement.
{"formula": "C17H15BrN2O3", "space_group": "P-1", "property": "Bader charges", "method": {"name": "r²SCAN+rVV10, with Bader's analysis of the density", "program": "our DFT code", "known_error": "In our tests on over 100 crystals, our DFT code's and VASP's mean charges of an element differed by 0.01 e in the median, and by about 0.3 e at most, in perchlorates, where our DFT code's match a calculation with all the electrons."}, "notes": ["Sites are numbered by element in the order of the structure's list, and are given only where an element's atoms differ by 0.05 e or more.", "A Bader charge is not an oxidation state: in a salt it's usually smaller, and in an alloy it also counts how the atoms share the space.", "Our own script averages the atoms' charges, and gives any maximum of the density on a bond between two like atoms of a non-metal or metalloid to those atoms.", "The remaining notes are on the crystal's structure and ground state.", "In a crystal of molecules, the gap in r²SCAN+rVV10 was typically 35 to 45% narrower than by G₀W₀ in our tests."], "values": {"mean_charges_e": {"C": 0.23, "H": 0.1, "O": -1.06, "N": -1.05, "Br": -0.09}, "charges_of_unlike_sites_e": {"C1": -0.01, "C2": -0.02, "C3": 1.54, "C4": -0.01, "C5": -0.01, "C6": 0.42, "C7": -0.09, "C8": 0.34, "C9": 0.01, "C10": 0.42, "C11": 1.54, "C12": -0.04, "C13": -0.04, "C14": -0.03, "C15": -0.03, "C16": -0.04, "C17": -0.04, "H1": 0.13, "H2": 0.1, "H3": 0.07, "H4": 0.06, "H5": 0.05, "H6": 0.05, "H7": 0.07, "H8": 0.08, "H9": 0.05, "H10": 0.07, "H11": 0.05, "H12": 0.05, "H13": 0.53, "H14": 0.08, "H15": 0.04, "O1": -0.72, "O2": -1.22, "O3": -1.25, "N1": -0.74, "N2": -1.36}, "mean_basin_volumes_Å3": {"C": 9.6, "H": 6.2, "O": 15.7, "N": 12.1, "Br": 38.5}}, "structure": {"cell": {"a": 7.713, "b": 9.487, "c": 11.29, "alpha": 87.8, "beta": 79.83, "gamma": 71.97}, "sites": [["C", "2i", 0.0096, 0.2255, 0.3989], ["C", "2i", 0.0291, 0.6209, 0.597], ["C", "2i", 0.0464, 0.9164, 0.264], ["C", "2i", 0.0573, 0.4528, 0.3143], ["C", "2i", 0.1375, 0.146, 0.3048], ["C", "2i", 0.1703, 0.7701, 0.8694], ["C", "2i", 0.1871, 0.3712, 0.2203], ["C", "2i", 0.1992, 0.087, 0.8439], ["C", "2i", 0.2041, 0.9824, 0.2741], ["C", "2i", 0.2271, 0.2188, 0.2159], ["C", "2i", 0.3268, 0.9799, 0.1492], ["C", "2i", 0.3233, 0.8857, 0.3597], ["C", "2i", 0.3266, 0.9374, 0.4727], ["C", "2i", 0.4251, 0.7392, 0.3254], ["C", "2i", 0.4298, 0.8437, 0.5505], ["C", "2i", 0.4677, 0.3008, 0.4843], ["C", "2i", 0.4703, 0.3527, 0.5976], ["H", "2i", 0.0257, 0.5723, 0.3179], ["H", "2i", 0.0605, 0.8282, 0.531], ["H", "2i", 0.128, 0.5578, 0.5229], ["H", "2i", 0.1139, 0.6931, 0.9254], ["H", "2i", 0.1222, 0.1932, 0.8896], ["H", "2i", 0.2004, 0.7352, 0.775], ["H", "2i", 0.2902, 0.1069, 0.7639], ["H", "2i", 0.2493, 0.0502, 0.5016], ["H", "2i", 0.2948, 0.7756, 0.9], ["H", "2i", 0.2797, 0.0136, 0.9043], ["H", "2i", 0.3863, 0.3725, 0.4237], ["H", "2i", 0.3911, 0.4655, 0.6259], ["H", "2i", 0.4226, 0.1406, 0.0517], ["H", "2i", 0.4219, 0.6975, 0.2381], ["H", "2i", 0.4313, 0.8856, 0.6382], ["O", "2i", 0.0274, 0.9104, 0.8879], ["O", "2i", 0.0273, 0.8078, 0.3201], ["O", "2i", 0.4002, 0.8722, 0.0813], ["N", "2i", 0.0739, 0.015, 0.8094], ["N", "2i", 0.3436, 0.1176, 0.1287], ["Br", "2i", 0.3063, 0.4676, 0.0962]], "relaxed_in": "r²SCAN+rVV10", "starting_structure": "a measured one from the Crystallography Open Database"}, "ground_state": {"method": "r²SCAN+rVV10", "program": "our DFT code", "energy_above_hull_meV_per_atom": 284, "magnetic_order": "none"}, "notes_on_the_results": {"notes": ["The basins leave out 5% of the cell, where the density is under 0.001 electrons per bohr³.", "The remaining notes are on the crystal's structure and ground state.", "Its volume ends 5% smaller than in the measured structure from which it began. The calculation leaves out thermal and zero-point expansion."]}, "run_times": {"this_property": ["Our DFT code, r²SCAN+rVV10 single point with Bader charges (76 atoms, 60 k-points): 63 s on 16 vCPUs (Intel Xeon)."]}}